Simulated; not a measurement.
{"formula": "Sr2Ir2Sn", "space_group": "C2/c", "property": "Mössbauer parameters", "of": {"nucleus": "119Sn"}, "method": {"name": "r²SCAN", "program": "dft", "known_error": "In our tests its isomer shifts missed 27 measured ones by 0.12 mm/s on average, and its splittings were typically a quarter off, and too large for tin(II)."}, "notes": ["The parameters are for atoms at rest. Velocities are for the γ ray of 23.87 keV. The splitting has the sign of eQVzz, for the excited level's tabulated quadrupole moment Q of −132 mb (Stone, IAEA, INDC(NDS)-0833, 2021).", "The isomer shift is against CaSnO₃ or SnO₂, from the density at the nucleus by a straight line that is fitted to the measured shifts of 27 sites. How well it ranks similar crystals hasn't been tested.", "Spin–orbit coupling is left out, which can move the gradients at and beside Ir and Sn. In our tests it moved some heavy elements' by next to nothing, and Bi's in Bi₂Se₃ by over half."], "values": {"sites": {"Sn": {"isomer_shift_mm_per_s": 1.72, "quadrupole_splitting_mm_per_s": 1.26, "Vzz_1e21_V_per_m2": -15.1, "asymmetry": 0.21, "Vzz_axis": "at 21° to its shortest bond (to Ir)"}}}, "structure": {"cell": {"a": 10.237, "b": 6.14, "c": 8.073, "beta": 102.3}, "sites": [["Sr", "8f", 0.1459, 0.1376, 0.1421], ["Ir", "8f", 0.1445, 0.3451, 0.5086], ["Sn", "4e", 0, 0.5925, 0.25]], "relaxed_in": "r²SCAN", "starting_structure": "a calculated one from the Open Quantum Materials Database"}, "ground_state": {"method": "r²SCAN", "program": "dft", "energy_above_hull_meV_per_atom": 0, "magnetic_order": "none"}, "notes_on_the_results": {"notes": ["By Löwdin's projections, Sn's valence shell holds 1.32 s and 2.82 p electrons, of which the p orbital along the axis of Vzz holds 1.02 electrons, and the two across it 0.90 each on average. These counts move charge from anions to cations, so they compare only between sites with like neighbours, and to about 0.03 electron. In our tests an imbalance of under 0.2 electron followed the gradient poorly. In a few test crystals an s electron was worth about +3.6 mm/s of shift, and a p electron −0.4."]}, "run_times": {"this_property": ["r²SCAN single point with electric field gradients, 2 runs (10 atoms): 20 s (784 k-points) and 24 s (1,680 k-points) on 16 vCPUs (AMD EPYC).", "r²SCAN single point (10 atoms, 384 k-points): 12 s on 16 vCPUs (AMD EPYC).", "Together these used 15 vCPU-minutes."]}}